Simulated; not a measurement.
{"formula": "BaBiAlO4", "space_group": "P2_1/m", "property": "orbital make-up of the electronic states", "method": {"name": "r²SCAN, with Löwdin's projections of the states", "program": "our DFT code", "known_error": "In our tests on 61 crystals, our DFT code and VASP agreed within 0.05 eV on a centre and 1 point on a share nine times in ten, but another choice of orbitals often changes a share by 10 to 60% of itself, and typically moves a centre by 0.1 eV, or by 0.3 for an early metal's d and 0.7 for a metal's p."}, "notes": ["Our DFT code projects the states on free atoms' orbitals, made orthogonal by Löwdin's method, and our own script averages over energy, so counts and shares are approximate.", "A shell's centre is the mean energy of the middle 80% of its filled states, over all its element's atoms, and its marks are the means around their 10% and 90% points. Its count includes its share of the bonds, so a formally empty shell has one too.", "What a shell has below the lowest energy that is counted, as in the 2s bands of N, O and F, is left out, so its count can be short.", "Energies are from the valence-band top, and states are counted down to −12 eV, or −17 for Ba 5p and Bi 6s. A shell may have gaps between its marks, so its centre is a mean and needn't be a level. Weight in a distant band can pull a mark far out, and the centre too.", "The shares of the highest filled and the lowest empty state are means over any states that are degenerate with them. Those within 0.3 eV can differ, since a flatter band nearby can outweigh that state.", "The rest of the states lies in shells that aren't named, such as most elements' outer s, or in no orbital, as between the atoms. Most metals' empty p shells aren't projected on, so their neighbours' counts and shares take in part of that weight.", "The empty d shell of Ba is projected on for the shares, and not for the counts.", "The d shell of Ba is wide enough to take in part of the neighbours' states, so its weight in the filled states can be too high.", "These states are calculated without spin–orbit coupling, which would split Ba 5p and Bi 6p.", "The remaining notes are on the crystal's structure and ground state.", "With spin–orbit coupling a gap in r²SCAN is usually too narrow, so it needn't be nearer the real one than the gap without."], "values": {"filled_shells": {"Ba 5p": {"electrons_per_atom": 5.9, "centre_eV": -10.59, "lower_mark_eV": -10.8, "upper_mark_eV": -9.7}, "Bi 6s": {"electrons_per_atom": 1.6, "centre_eV": -8.18, "lower_mark_eV": -9.2, "upper_mark_eV": -1.2}, "Bi 6p": {"electrons_per_atom": 1.5, "centre_eV": -3.12, "lower_mark_eV": -4.3, "upper_mark_eV": -1.3}, "Al 3p": {"electrons_per_atom": 0.7, "centre_eV": -3.01, "lower_mark_eV": -6.7, "upper_mark_eV": -1.3}, "O 2p": {"electrons_per_atom": 5.2, "centre_eV": -1.92, "lower_mark_eV": -4.2, "upper_mark_eV": -0.5}}, "shares_within_0.3_eV_of_the_valence_band_top_percent": {"O 2p": 84, "Bi 6s": 7, "Bi 6p": 4, "Ba 5d": 2, "Al 3p": 1, "the rest": 3}, "shares_within_0.3_eV_of_the_conduction_band_bottom_percent": {"Bi 6p": 56, "O 2p": 19, "Ba 5d": 9, "Bi 6s": 1, "Al 3p": 1, "the rest": 13}, "shares_of_the_highest_filled_state_percent": {"O 2p": 84, "Bi 6s": 8, "Bi 6p": 3, "Ba 5d": 2, "the rest": 2}, "shares_of_the_lowest_empty_state_percent": {"Bi 6p": 52, "O 2p": 19, "Ba 5d": 14, "Al 3p": 1, "Bi 6s": 1, "the rest": 13}}, "structure": {"cell": {"a": 6.284, "b": 5.793, "c": 7.434, "beta": 114.85}, "sites": [["Ba", "2e", 0.2033, 0.25, 0.4664], ["Bi", "2e", 0.3012, 0.25, 0.0318], ["Al", "2e", 0.7785, 0.25, 0.799], ["O", "2e", 0.952, 0.25, 0.6673], ["O", "2e", 0.9771, 0.25, 0.0538], ["O", "4f", 0.4129, 0.5097, 0.2548]], "relaxed_in": "r²SCAN", "starting_structure": "a calculated one from the Alexandria database"}, "ground_state": {"method": "r²SCAN", "program": "our DFT code", "energy_above_hull_meV_per_atom": 86, "magnetic_order": "none"}, "notes_on_the_results": {"notes": ["The highest energy at which Ba 5p holds most of the states is −10.39 eV, and the next band begins 1.05 eV above that.", "The remaining notes are on the crystal's structure and ground state.", "Without spin–orbit coupling, a wide gap in r²SCAN of an oxide of Bi is typically within about 10% of the measured edge of absorption."]}, "run_times": {"this_property": ["Our DFT code, r²SCAN single point with density of states, 2 runs (14 atoms, 100 k-points, 900-point k-mesh for the density of states): 31 to 35 s each on 16 vCPUs (AMD EPYC).", "Of these, the runs added for the analysis of the shells (methods run: r²SCAN) used 9.3 vCPU-minutes.", "Of these, the runs added for the analysis of the band edges (methods run: r²SCAN) used 8.3 vCPU-minutes.", "A calculation may also rest on runs that weren't added for it."]}}